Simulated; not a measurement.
{"fragment": "CNH2", "formula": "CH2N", "face": "TaSi₂(10-12)", "about": "Part of a network of reactions for the thermal atomic layer deposition of TaSi2 on itself. The slab was cut from the crystal at rev-vdW-DF2's lattice (a = 4.800, c = 6.586 Å), and is 7.6 Å thick, with its lowest 52% of atoms held and Si outermost. In rev-vdW-DF2 it had the lowest surface energy of 24 endings of 6 low-index faces that aren't polar, each in its smallest cell, at chemical potentials midway between those of the film's equilibria with its two neighbouring solids. In rev-vdW-DF2's tests of this slab with Cl, CO and an adatom, a finer k-mesh than the energies' moved an energy of adsorption by up to 0.009 eV (0.6%), a wider cell (where the site was the same) by 0.01 eV (0.7%), and more held layers by 0.06 eV (3.8%), where the percentages are of those energies' mean size.", "method": "Plane-wave PAW DFT. rev-vdW-DF2 made the structures and vibrations, from starts that learned potentials proposed, and r²SCAN+rVV10, optB88-vdW and RPBE are single points on those structures. optB88-vdW is close kin to rev-vdW-DF2, so their agreement shows little, and RPBE has no dispersion, so it binds large fragments too weakly. A star marks what is adsorbed. Each fragment is alone in its cell on a clean face, where a film that grows is crowded and rough. Energies are electronic, with no zero-point energy unless they say so. The slab is Ta27Si60, with its lowest 45 atoms held, in a cell of 1.53 nm² by 22.5 Å, with a dipole correction. Its k-mesh is 2×2 shifted for structures and 3×3 shifted for energies, which are extrapolated from a Gaussian smearing of 0.2 eV. Each energy had a search for lower electronic states. rev-vdW-DF2's also tested for a magnet, and the other methods have spin only where it found one. Free molecules and solids were relaxed in rev-vdW-DF2 too, in cells and meshes of their own, and each method has one cutoff for them and the slab. Atoms count as bonded within 1.22 times the sum of their covalent radii plus 0.1 Å, and hollows of different stacking aren't told apart. Wavenumbers are with the slab held still, so by the reduced mass the stretch of a bond to one of its atoms is too low, by up to about half where that atom is much the lighter.", "search": "The learned potential PET-MAD relaxed 40 starts, which were made by docking it at random sites. It then tried 16 changes to the lowest. Another learned potential relaxed 96 more starts. DFT relaxed 6 of the proposed structures.", "known_errors": ["Against 9 binding energies of H, O and small molecules on Ru, Rh and Ir, derived from measurements, the mean absolute error was 0.33 eV (29% of the mean size) in rev-vdW-DF2, 0.49 (43%) in r²SCAN+rVV10, 0.33 (29%) in optB88-vdW and 0.29 (25%) in RPBE. In rev-vdW-DF2, all of them were too strong. RPBE's error is mostly that of NH₃ and two alkanes, which it binds too weakly or not at all. In rev-vdW-DF2, 7 differences between them of over 0.2 eV (0.61 on average) were 25% off, and 100% had the right sign. So rev-vdW-DF2 missed our pass mark (0.2 eV and 25%, with differences under 50% off and 85% right in sign). Trends between faces are barely tested. No measured case had a halogen, a precursor or a large ligand, or was on Mo or a compound.", "A random 75 early fragments were searched again, about three times as hard and from another seed. In rev-vdW-DF2 that found a state over 0.1 eV lower (3% of a mean formation energy) in 6 of them, by at most 0.8 eV. The larger ones among them had had about 50 to 65 starts on PET-MAD, where later ones have 112."], "formation_energy_eV": {"reaction": "CH4(g) + NH3(g) → CNH2* + 2.5 H2(g)", "rev-vdW-DF2": 1.12, "r²SCAN+rVV10": 1.32, "optB88-vdW": 1.11, "RPBE": 1.98, "range": "0.87 eV, 63% of their mean size (0.21 eV without RPBE)", "signs": "agree"}, "in_rev-vdW-DF2": {"bonded": "C to 1 Si and 2 Ta; N to 1 Ta", "bonds_to_the_slab_Å": {"C1–Si(s)": [1.85], "C1–Ta(s)": [2.17, 2.25], "N2–Ta(s)": [2.33]}, "own_bonds_Å": {"C1–N2": 1.41, "N2–H3": 1.02, "N2–H4": 1.02}, "bader_charge_e": -1.27, "bader_charges_e": {"C1": -0.94, "N2": -1.11, "H3": 0.39, "H4": 0.39}, "work_function_eV": {"clean": 4.94, "with_it": 4.54}, "d_band_centre_of_the_bonded_atoms_when_clean_eV": 0.59, "largest_move_of_a_slab_atom_Å": 0.85, "wavenumbers_cm-1": "154 288 348 385 558 651 780 1112 1186 1566 3311 3409", "poses_and_their_eV_above_it_on_the_structures_mesh": [["C to 1 Si and 2 Ta; N to 1 Ta", 0.0], ["C to 1 Si and 2 Ta; N to 1 Ta", 0.13], ["C to 1 Si and 2 Ta; N to 1 Ta", 0.26], ["C to 2 Si and 1 Ta; N to 1 Ta", 0.36], ["C to 2 Si and 1 Ta", 0.4]], "structure_Å": "C1 0.00 0.00 0.02; N2 1.01 0.22 0.98; H3 1.10 1.16 1.37; H4 1.19 -0.52 1.67; Ta(s) -1.04 1.10 -1.53; Ta(s) 1.93 -0.02 -1.14; Si(s) -1.23 -1.37 -0.13"}, "notes_on_the_results": {"doubts": ["It moves an atom of the slab by 0.85 Å, so it doesn't simply lie on the face as that was cut."]}, "run_times": ["a search for a fragment's poses with the learned potential PET-MAD (91 atoms): 338 s on 16 vCPUs (Intel Xeon).", "relaxations with a learned potential, and not DFT (91 atoms): 17 s on one shared H100.", "rev-vdW-DF2 relaxation of a slab, 7 runs (87 to 91 atoms): 36 to 277 s each on 16 vCPUs (AMD EPYC, Intel Xeon).", "rev-vdW-DF2 single point on a slab, with a search for lower electronic states, 3 runs (87 to 91 atoms): 24 to 362 s each on 16 vCPUs (AMD EPYC).", "r²SCAN+rVV10 single point on a slab, with a search for lower electronic states, 2 runs (87 to 91 atoms): 109 to 148 s each on 16 vCPUs (AMD EPYC).", "optB88-vdW single point on a slab, with a search for lower electronic states, 2 runs (87 to 91 atoms): 45 to 51 s each on 16 vCPUs (AMD EPYC).", "RPBE single point on a slab, with a search for lower electronic states, 2 runs (87 to 91 atoms): 39 to 165 s each on 16 vCPUs (AMD EPYC, Intel Xeon).", "rev-vdW-DF2 force constants of an adsorbate by finite differences in the DFT code (91 atoms): 459 s on 16 vCPUs (AMD EPYC)."]}